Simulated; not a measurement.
{"formula": "Li2PbPaCl8", "space_group": "P-1", "property": "Bader charges", "method": {"name": "r²SCAN+rVV10, with Bader's analysis of the density", "program": "our DFT code", "known_error": "In our tests on over 100 crystals, our DFT code's and VASP's mean charges of an element differed by 0.01 e in the median, and by about 0.3 e at most, in perchlorates, where our DFT code's match a calculation with all the electrons."}, "notes": ["Sites are numbered by element in the order of the structure's list, and are given only where an element's atoms differ by 0.05 e or more.", "A Bader charge is not an oxidation state: in a salt it's usually smaller, and in an alloy it also counts how the atoms share the space.", "Our own script averages the atoms' charges, and gives any maximum of the density on a bond between two like atoms of a non-metal or metalloid to those atoms.", "The values leave out spin–orbit coupling.", "The remaining notes are on the crystal's structure and ground state.", "Few compounds of Pa have been made, so a missing competing phase is likelier than usual.", "A partly filled 5f shell has several states in r²SCAN, and a calculation can end in one that is up to 0.1 eV per atom above the lowest, with another gap and another ranking of the magnetic orders.", "r²SCAN puts the filled 5f levels of protactinium too high and the empty ones too low, so the real gap may be much wider than r²SCAN's, as it was by 1.5 to 2 eV in our tests of three dioxides.", "With spin–orbit coupling a gap in r²SCAN+rVV10 is usually too narrow, so it needn't be nearer the real one than the gap without.", "r²SCAN+rVV10 can choose the wrong magnetic order, or give one to a crystal that really has none."], "caution": "The crystal's structure or ground state is in some doubt; see the notes after the results.", "structure": {"cell": {"a": 6.319, "b": 6.547, "c": 8.536, "alpha": 71.74, "beta": 90.28, "gamma": 79.43}, "sites": [["Li", "2i", 0.4593, 0.3606, 0.1743], ["Pb", "1a", 0, 0, 0], ["Pa", "1b", 0, 0, 0.5], ["Cl", "2i", 0.1171, 0.2366, 0.6734], ["Cl", "2i", 0.1021, 0.2629, 0.2067], ["Cl", "2i", 0.385, 0.7508, 0.5529], ["Cl", "2i", 0.4185, 0.7375, 0.0545]], "relaxed_in": "r²SCAN+rVV10", "starting_structure": "a calculated one from the Alexandria database"}, "values": {"mean_charges_e": {"Li": 0.9, "Pb": 1.36, "Pa": 2.5, "Cl": -0.71}, "charges_of_unlike_sites_e": {"Cl1": -0.64, "Cl2": -0.71, "Cl3": -0.69, "Cl4": -0.8}, "mean_basin_volumes_Å3": {"Li": 3.7, "Pb": 24.5, "Pa": 19.6, "Cl": 34.4}}, "ground_state": {"method": "r²SCAN+rVV10", "program": "our DFT code", "energy_above_hull_meV_per_atom": 60, "magnetic_order": "ferromagnetic", "kind_of_order_is_decided_in_this_method": false}, "notes_on_the_results": {"notes": ["The remaining notes are on the crystal's structure and ground state.", "The ground state's moments on protactinium are the spins alone, without the orbital moments that spin–orbit coupling brings. The real moments on protactinium, and their order, may be quite different, or they may vanish.", "The magnetic order is undecided, since the lowest states are too close to rank with confidence."]}, "run_times": {"this_property": ["Our DFT code, r²SCAN+rVV10 single point with Bader charges (12 atoms, 120 k-points, spin-polarised): 70 s on 16 vCPUs (Intel Xeon)."]}}